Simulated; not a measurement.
{"formula": "CoPd2Pt8", "space_group": "C2/m", "property": "plasma frequency and Fermi velocity", "method": {"name": "r²SCAN", "program": "The DFT code and BoltzTraP2 26.3.1", "known_error": "In our tests on 28 metals, its plasma frequencies missed the measured ones by 13% in the median and were mostly too high, most of all in the magnets Fe and FeSn, at 1.7 and 2.6 times the measured."}, "notes": ["BoltzTraP2 interpolated the bands from 15425 irreducible k-points. The sums over the Fermi surface are at 300 K, without spin–orbit coupling. The plasma frequency is Drude's, unscreened. All electrons are taken to have one mean free path λ, which isn't calculated. Correlations that make electrons heavier are left out.", "These are the figures of the magnetic order that is given, and can change much with that order.", "The remaining notes are on the crystal's structure and ground state.", "r²SCAN puts the magnetic metals Cr, Fe and Co too low in energy beside many of their compounds, so one that has been made can seem unstable, most of all where that element is among its competing phases.", "r²SCAN can give a metal moments that are too large, or that the real one lacks, and can choose the wrong order."], "structure": {"cell": {"a": 14.132, "b": 3.885, "c": 6.201, "beta": 105.25}, "sites": [["Co", "2a", 0, 0, 0], ["Pd", "4i", 0.2758, 0, 0.3671], ["Pt", "4i", 0.0895, 0, 0.4407], ["Pt", "4i", 0.1799, 0, 0.9112], ["Pt", "4i", 0.3675, 0, 0.8262], ["Pt", "4i", 0.4553, 0, 0.2707]], "relaxed_in": "r²SCAN", "starting_structure": "a calculated one from the Alexandria database"}, "values": {"plasma_frequency_eV": 4.32, "rms_fermi_velocity_1e5_m_per_s": 2.92, "resistivity_times_mean_free_path_1e-16_ohm_m2": 9.31, "lowest_plasma_frequency_eV": 4.02, "highest_plasma_frequency_eV": 4.54, "resistivity_times_mean_free_path_along_best_axis_1e-16_ohm_m2": 8.62, "resistivity_times_mean_free_path_along_worst_axis_1e-16_ohm_m2": 10.2, "spin_polarisation_of_current_percent": -1}, "ground_state": {"method": "r²SCAN", "program": "dft", "energy_above_hull_meV_per_atom": 9, "magnetic_order": "ferromagnetic"}, "notes_on_the_results": {"notes": ["The plasma frequency is 4.54 eV at 21° from [101], 4.37 along b and 4.02 at 22° from [10−1], with a root mean square of 4.32.", "The resistivity times λ is 8.62 × 10⁻¹⁶ Ω m² along b, 9.27 at 27° from the normal to the ab plane and 10.2 at 7° from [10−1], with a harmonic mean of 9.31.", "The mean plasma frequency is 3.04 eV for the majority spin and 3.06 eV for the minority spin, which add in squares. In these sums the two spins have 0.55 and 0.69 states per eV and atom, with root-mean-square velocities of 3.09 and 2.77 × 10⁵ m/s. With one relaxation time, the current's spin polarisation is 1%, in favour of the minority spin."]}, "run_times": {"this_property": ["r²SCAN single point with band energies, 75 runs (11 atoms, 600 k-points, spin-polarised): from 57 s (bands at 391 k-points) to 2.7 min (bands at 387 k-points) on 16 vCPUs (Intel Xeon), summing to 1.8 h.", "BoltzTraP2, band interpolation and Boltzmann transport, 4 runs (11 atoms, 20 bands): from 8 s (128 irreducible k-points) to 61 s (2,740 irreducible k-points) on 4 vCPUs (AMD EPYC), summing to 94 s.", "BoltzTraP2, band interpolation and Boltzmann transport, 2 runs (11 atoms, 20 bands): 3.2 min (7,352 irreducible k-points) and 13 min (15,425 irreducible k-points) on 32 vCPUs (Intel Xeon).", "Together these used 37 vCPU-hours."]}}